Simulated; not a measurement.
{"formula": "CuIn3P2Te2", "space_group": "P-4m2", "property": "point defect", "of": {"defect": "C on P's site"}, "method": {"name": "DD-RSH-CAM supercell at one k-point, with the atoms held where r²SCAN+rVV10 left them after a search in PBEsol, and corrected for its size", "program": "VASP 6.6.1, with our DFT code for the band gap and the permittivities, and pydefect 0.10.1 for the correction", "known_error": "Four deep acceptors' levels were 0.4 to 1.2 eV deeper than measured."}, "notes": ["Those differ slightly, which adds to the error of any difference between the runs, and can by itself fail a check.", "Only the nearest neighbours are listed, so longer bonds may be left out.", "A shallow level's depth isn't the hybrid's own, since the model takes its mass and permittivity from the study in r²SCAN.", "The remaining notes are on the crystal's structure and ground state.", "The ground state's two gaps alone don't show whether spin–orbit coupling has inverted the bands.", "r²SCAN+rVV10 puts Cu's and Ag's filled d levels too high, so such a compound's gap is typically 0.6 to 1.1 eV too narrow, and can close.", "With spin–orbit coupling a gap in r²SCAN+rVV10 is usually too narrow, unless the bands are inverted, so it needn't be nearer the real one than the gap without."], "caution": "Some of these results are doubtful; see the notes after them.", "values": {"host_band_gap_eV": 0.97, "stable_charges": [0, -1], "transition_levels": [{"charges": "0/-1", "above_valence_band_eV": 0.04, "below_conduction_band_eV": 0.93, "kind": "shallow acceptor"}]}, "structure": {"cell": {"a": 4.262, "c": 12.137}, "sites": [["Cu", "1a", 0, 0, 0], ["In", "1d", 0, 0, 0.5], ["In", "2f", 0.5, 0.5, 0.2639], ["P", "2g", 0, 0.5, 0.3817], ["Te", "2g", 0, 0.5, 0.8845]], "relaxed_in": "r²SCAN+rVV10", "starting_structure": "a calculated one, made by putting other elements into a structure from the Materials Project or the Crystallography Open Database and relaxing it with the learned potential PET-OMat"}, "ground_state": {"method": "r²SCAN+rVV10", "program": "our DFT code", "energy_above_hull_meV_per_atom": 12, "magnetic_order": "none"}, "notes_on_the_results": {"notes": ["Charges from +1 to −1 were calculated, in a supercell of 48 atoms whose images lie 9.5 Å apart. There, at one mean-value k-point, away from Γ, VASP relaxed ten defect structures with PBEsol, and then, with r²SCAN+rVV10, the best at each charge that the defect held. A relaxation stops, often at its first step in the second functional, once it is predicted to gain under 4 meV more in the first or 8 meV in the second, and that gain is counted. One that runs out of steps may have up to 50 meV left. The size correction (after Kumagai and Oba) uses a static permittivity of 12.0 to 12.2 by axis, from our DFT code's perturbation theory with r²SCAN. That functional gives this crystal a direct gap of only 0.32 eV, so the permittivity is a rough one, from a coarse k-mesh that avoids the points of high symmetry.", "VASP then ran DD-RSH-CAM on two of the defect's structures and on the perfect cell, with the atoms held. Those are the states that were stable in r²SCAN or might become so, and the hybrid hasn't tested any other charge. The valence-band top is the perfect cell's highest level, moved by r²SCAN's step from its k-point to the true top, and the gap of 1.0 eV is DD-RSH-CAM's by our DFT code. These values leave out spin–orbit coupling, which narrows the ground state's gap by 0.12 eV. DD-RSH-CAM's share of exact exchange falls from 100% at short range to 9% at long range, which is the inverse of the crystal's electronic permittivity, and is half way between at 0.4 Å. In our tests DD-RSH-CAM gives Cu₂O its measured gap, but makes those of CuCl, CuBr and CuI 0.5 to 0.8 eV too wide.", "As the Fermi level rises through the gap, the defect's charge goes from 0 to −1. (0/−1) is shallow: no deeper state of its hole was found, and a hydrogen-like model with a calculated band mass of 0.46 free-electron masses binds it by roughly 0.043 eV. No positive state was found to be stable in the gap.", "Counting from the valence-band top, the study from r²SCAN+rVV10's energies, in HSE06's gap of 0.8 eV, has (0/−1) shallow, about 0.043 eV from the valence-band top by a hydrogen-like model.", "At a charge of −1, it has 4 In at 2.23 Å, where P had 4 In at 2.57 Å.", "In DD-RSH-CAM some of the charge is in a band at a charge of 0, so that state is left out.", "These further numbers aren't settled. A state at a charge of 0 isn't counted, since some of the charge is in a band. If it is counted, then by DD-RSH-CAM's own states, at 0 and −1, (0/−1) lies 0.14 eV above the valence-band top. The energy of so spread a hole depends on the cell. At its one k-point, the perfect crystal's highest filled level lies 0.15 eV below the valence-band top, and the hole gains up to 0.15 eV by exchange with itself."]}, "run_times": {"this_property": ["Our DFT code, r²SCAN DFPT permittivity and Born charges with their ground state (8 atoms, 243 k-points, 1,944-point k-mesh for the density and further k-points of its own for the field's response): 49 s on 16 vCPUs (AMD EPYC).", "Our DFT code, RPA@r²SCAN dielectric matrix at one q-point with its ground state (8 atoms, 4 k-points, 920 empty bands, 150 eV screening cutoff): 20 s on 16 vCPUs (AMD EPYC).", "Our DFT code, DD-RSH-CAM single point, 2 runs (8 atoms, 147 k-points): 2.1 min each on 16 vCPUs (AMD EPYC).", "Our DFT code, DD-RSH-CAM's screened stand-in single point with band energies (8 atoms, 147 k-points, bands at 3 k-points): 3.3 min on 16 vCPUs (AMD EPYC).", "Our DFT code, r²SCAN single point, 2 runs (8 atoms): 10 s (50 k-points) and 14 s (243 k-points) on 4 vCPUs (AMD EPYC).", "Our DFT code, r²SCAN single point with band energies, 4 runs (8 atoms): from 10 s (147 k-points, bands at 4 k-points) to 25 s (100 k-points, bands at 78 k-points) on 4 vCPUs (AMD EPYC), summing to 58 s.", "Our DFT code, HSE06 single point with band energies (8 atoms, 147 k-points, bands at 3 k-points): 2.2 min on 16 vCPUs (AMD EPYC).", "Our DFT code, HSE06 single point (8 atoms, 147 k-points): 69 s on 16 vCPUs (AMD EPYC).", "Our DFT code, r²SCAN DFPT permittivity and Born charges with their ground state (8 atoms, 36 k-points): 4.1 min on 4 vCPUs (AMD EPYC).", "Our DFT code, r²SCAN DFPT Γ-point phonons with their ground state (8 atoms, 36 k-points): 12 min on 4 vCPUs (AMD EPYC).", "pydefect, finite-size charge corrections, 10 runs: 2 to 3 s each on 4 vCPUs (AMD EPYC), summing to 27 s.", "Its runs, timed or not, include those on the perfect crystal, and the semilocal search for the defect's structures."]}}